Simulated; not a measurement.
{"formula": "YCo2Al3", "space_group": "Cmcm", "property": "relaxed structure and formation energy", "method": {"name": "r²SCAN", "program": "dft", "known_error": "On magnetic metals in our tests, it missed measured formation enthalpies by 0.08 eV per atom and volumes by 2% on average. Its competing phases and elements may have used any of our builds. Put on one zero, their energies agreed within 0.13 meV per atom in nine of ten, but about one magnetic run in fifty ended in another state."}, "notes": ["A learned potential took the relaxation's first steps, and DFT finished it. No distortion of lower symmetry was looked for, except any that an order of spins or orbitals brings, so the crystal may be unstable against one.", "The hull is built from a list of measured and predicted phases of these elements, in the same method. Most of those were relaxed by a learned potential and then loosely by DFT, which in a few left the potential's cell as it was.", "In our tests the cohesive energies of 22 transition metals missed by 0.4 eV per atom on average, and a compound carries its elements' errors in proportion.", "The states at the Fermi level are averaged over about 0.1 eV.", "A label such as Al1 counts that element's sites, in the structure's order.", "The formation energy is relative to hcp Y (ferromagnetic in r²SCAN, unlike the real metal; the moments lower that metal by about 40 meV per Y atom), ferromagnetic fcc Co (lower in r²SCAN than its usual form) and fcc Al.", "r²SCAN puts the magnetic metals Cr, Fe and Co too low in energy beside many of their compounds, so one that has been made can seem unstable, most of all where that element is among its competing phases. In our tests, the formation energies of CoSb, Co₂P, Zr₂Co, HfCo₂, FeGe, FeSi and Cr₃Si lay about 0.1 to 0.2 eV per atom above measured ones, but those of Pt's alloys with Cr or Fe (CrPt₃, FePt, FePt₃ and Fe₃Pt) lay about as far below."], "caution": "Some of these results are doubtful; see the notes after them.", "structure": {"cell": {"a": 9.31, "b": 7.757, "c": 5.237}, "sites": [["Y", "4c", 0, 0.1435, 0.25], ["Co", "8e", 0.2851, 0, 0], ["Al", "4c", 0, 0.5314, 0.25], ["Al", "8g", 0.1882, 0.7761, 0.25]], "relaxed_in": "r²SCAN", "before_relaxation": {"source": "a calculated one from the Alexandria database", "space_group": "Cmcm", "cell": {"a": 9.291, "b": 7.812, "c": 5.284}, "sites": [["Y", "4c", 0, 0.1393, 0.25], ["Co", "8e", 0.2828, 0, 0], ["Al", "4c", 0, 0.526, 0.25], ["Al", "8g", 0.1862, 0.7753, 0.25]]}}, "values": {"formation_energy_eV_per_atom": -0.436, "energy_above_hull_meV_per_atom": 82, "cohesive_energy_eV_per_atom": 4.49, "band_gap_eV": 0.0, "states_at_fermi_level_per_eV_per_atom": 0.6, "unenhanced_sommerfeld_coefficient_mJ_per_K2_per_mol_of_atoms": 1.41, "density_g_per_cm3": 5.05, "volume_Å3_per_atom": 15.76, "magnetic_order": "antiferromagnetic", "kind_of_order_is_decided_in_this_method": false, "net_moment_μB_per_formula_unit": 0.0, "dimensions_of_bonding": 3, "is_polar": false, "nearest_neighbours_Å": {"Co–Al": 2.35, "Y–Al": 3.01}, "neighbours": {"Y": "9 Al at 3.01 to 3.35 Å, 4 Co at 3.16 Å and 2 Y at 3.44 Å", "Co": "6 Al (2 at 2.35, 2 at 2.40 and 2 at 2.52 Å), 2 Co at 2.62 Å and 2 Y at 3.16 Å", "Al1": "4 Co at 2.40 Å, 4 Al (2 at 2.58 and 2 at 2.66 Å) and 1 Y at 3.01 Å", "Al2": "4 Co (2 at 2.35 and 2 at 2.52 Å), 3 Al (1 at 2.58 and 2 at 2.89 Å) and 4 Y (1 at 3.08, 2 at 3.21 and 1 at 3.35 Å)"}, "lowest_mixture_of_other_formulas": [{"formula": "CoAl", "space_group": "Pm-3m", "share_of_atoms": 0.667, "formation_energy_eV_per_atom": -0.537, "structure_is_from": "the Materials Project"}, {"formula": "YAl", "space_group": "Pbcm", "share_of_atoms": 0.333, "formation_energy_eV_per_atom": -0.479, "structure_is_by_analogy": true}], "energy_above_that_mixture_meV_per_atom": 82}, "notes_on_the_results": {"notes": ["Another structure of this formula, one built by analogy with a form of YNi₂Al₃, in space group P6/mmm, lies 25 meV per atom below the crystal. That structure has a formation energy of −0.460 eV per atom and 15.7 Å³ per atom, and is listed with 18 atoms in its primitive cell. On its own mesh of k-points, that structure's gap is zero in r²SCAN.", "The magnetic order is undecided, since the lowest states are too close to rank with confidence. DFT often gives a metal weak moments that the real one lacks, so this one's may not be real."]}, "run_times": {"relaxation_and_ground_state": ["The learned potential PET-OMat, first guess at the structure, which DFT may not use (12 atoms): 21 s on 4 vCPUs (AMD EPYC).", "r²SCAN single point, 9 runs (12 atoms): from 9 s (180 k-points, light settings) to 36 s (180 k-points, spin-polarised, light settings) on 4 vCPUs (Intel Xeon), summing to 2.7 min.", "r²SCAN single point, 16 runs: from 13 s (12 atoms, 180 k-points, spin-polarised, light settings) to 94 s (24 atoms, 96 k-points, spin-polarised, light settings) on 16 vCPUs (Intel Xeon), summing to 10 min.", "r²SCAN relaxation, 3 runs (12 atoms, 5 steps): from 9 s (192 k-points) to 79 s (490 k-points, spin-polarised) on 16 vCPUs (Intel Xeon), summing to 1.7 min.", "r²SCAN single point with band energies (12 atoms, 490 k-points, bands at 222 k-points, spin-polarised): 1.8 min on 16 vCPUs (Intel Xeon).", "Together these used 3.9 vCPU-hours."]}}